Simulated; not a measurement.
{"formula": "Co2Ni", "space_group": "C2/m", "property": "magnetocrystalline anisotropy and orbital moments", "method": {"name": "r²SCAN with spin–orbit coupling, in the projected form, by second variation, summed by tetrahedra, without the spins' canting", "program": "dft", "known_error": "On 20 ferromagnetic metals in our tests, given their measured structures and orders, it had the measured easy direction for 16 and the anisotropy constant within a factor of two for 10, but another order can reverse its sign. r²SCAN has no unique form for spins that can tilt. On 60 random magnets with small cells, in the DFT code but with smearing, older PAW data and coarser k-meshes, the spin–orbit part in its multicollinear form, which we trust less, differed from the projected form's by a median of 21%, and had the other sign for 6."}, "notes": ["The anisotropy field is 2K/M, the magnetic hardness is √(K/μ₀M²), and the bound on the energy product is for a coercivity as large as that field.", "The anisotropy is for 0 K, and includes the dipolar energy. We haven't tested the orbital moments against measurements.", "An element's sites are numbered as they come in the structure.", "The remaining notes are on the crystal's structure and ground state.", "r²SCAN puts the magnetic metals Cr, Fe and Co too low in energy beside many of their compounds, so one that has been made can seem unstable, most of all where that element is among its competing phases.", "r²SCAN can give a metal moments that are too large, or that the real one lacks, and can choose the wrong order."], "values": {"anisotropy_constant_MJ_per_m3": 0.16, "anisotropy_energy_meV_per_magnetic_atom": 0.01, "easy_axis": "b", "hard_axis": "[0.45 0 1]", "direction_is_clear_of_the_k_point_error": true, "anisotropy_field_T": 0.25, "magnetic_hardness_parameter": 0.28, "bound_on_the_energy_product_kJ_per_m3": 267, "spin_magnetisation_T": 1.61, "orbital_moments_μB": {"spins along b": {"Co1": 0.075, "Co2": 0.079, "Co3": 0.081, "Ni": 0.041}, "spins along [1 0 −0.79]": {"Co1": 0.069, "Co2": 0.079, "Co3": 0.08, "Ni": 0.044}}}, "structure": {"cell": {"a": 7.858, "b": 3.469, "c": 4.955, "beta": 108.91}, "sites": [["Co", "2a", 0, 0, 0], ["Co", "2c", 0, 0, 0.5], ["Co", "4i", 0.3338, 0, 0.1668], ["Ni", "4i", 0.3313, 0, 0.6644]], "relaxed_in": "r²SCAN", "starting_structure": "a calculated one from the Alexandria database"}, "ground_state": {"method": "r²SCAN", "program": "dft", "energy_above_hull_meV_per_atom": 23, "magnetic_order": "ferromagnetic"}, "notes_on_the_results": {"notes": ["Spin–orbit coupling is added to the collinear state by second variation. In r²SCAN the spin moments within atomic spheres are Co1 1.93, Co2 2.02, Co3 2.02, Ni 0.74 μB. The magnetic atoms are taken to be those of Co1, Co2, Co3 and Ni.", "The easiest direction is b. Spins along [1 0 −0.79] cost 0.0105 meV per magnetic atom more, and along [0.45 0 1], the hardest, 0.0227. The barrier between the first two is K = 0.158 MJ/m³, to within about 0.058 from the k-points and how they are summed.", "In meV per magnetic atom, the energy along [1 0 −0.79] less that along b is made of +0.0045 from spin–orbit coupling in second variation with smearing, +0.0031 from removing the smearing and +0.0029 from the dipolar fields between the atoms (without a sample's shape). Half the change in each element's spin–orbit energy is Co +0.0075, Ni −0.0030. That splits what two elements cause together equally between them, and would add up to the first part if second order were exact. The shares leave out what removing the smearing adds, so they are at best a rough guide to which element causes the anisotropy.", "Orbital moments are means over a site's atoms, projected on orthogonalised (Löwdin) atomic orbitals, in second variation, and positive where parallel to the atom's spin.", "The dipolar part is summed over the spin density of the run without spin–orbit coupling. It leaves out each atom's field on itself, taking an atom to be all the points that lie nearest to it.", "In its projected form, r²SCAN sees the spin density only along the direction that is being tested, so a tilt of the spins away from that direction has no exchange field. Symmetry lets the spins cant when they lie along some of these directions. The projected form leaves out the energy of that canting, which can exceed the whole anisotropy, and reverse its sign.", "The finest k-mesh has 4,608 points. The directions' energies are summed on it by tetrahedra, which have no smearing but converge more slowly with the k-mesh. The density, the spin and orbital moments and the elements' shares have a Gaussian smearing of 0.1 eV. The PAW data and the cutoff, of 561 eV, are the defaults of the DFT code.", "The remaining notes are on the crystal's structure and ground state.", "Another structure of this formula, one from Alexandria in space group Cmcm, lies 8 meV per atom below the crystal."]}, "run_times": {"this_property": ["r²SCAN single point (6 atoms, 576 k-points, spin-polarised): 30 s on 4 vCPUs (Intel Xeon).", "NumPy and SciPy, dipolar sum over the spin density: 2 s on 4 vCPUs (Intel Xeon).", "r²SCAN single point with force-theorem magnetic anisotropy, continued from the converged state (6 atoms, 576 k-points, 4,608-point k-mesh for the non-self-consistent bands, spin-polarised): 4.1 min on 4 vCPUs (Intel Xeon).", "Together these used 19 vCPU-minutes."]}}